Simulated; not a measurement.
{"formula": "ZnFeAlO4", "space_group": "Imma", "property": "quasiparticle band gap", "method": {"name": "G₀W₀ from r²SCAN, without phonons or spin–orbit coupling, but for the values that name the coupling", "program": "VASP 6.6.1", "known_error": "In our tests on 16 magnetic insulators of 3d metals, G₀W₀ from r²SCAN missed the measured gap, mostly an optical one, by 0.35 eV on average and by 1.1 at worst, and was usually too narrow."}, "notes": ["The d orbitals of Fe are filled as in the ground state, but neither r²SCAN nor G₀W₀ has a U.", "Whether the gap is direct is judged in the zone of the magnetic cell, which is twice as large as the crystal's primitive cell and folds its bands.", "Excitations within a partly filled d shell can absorb light far below this gap.", "VASP gives the quasiparticle levels, in the ground state's magnetic order, and our own scripts extrapolate them in k-points and basis and interpolate them between k-points.", "The remaining notes are on the crystal's structure and ground state.", "r²SCAN+U can choose the wrong magnetic order, or give one to a crystal that really has none."], "caution": "Some of these results are doubtful; see the notes after them.", "structure": {"cell": {"a": 5.88, "b": 5.791, "c": 8.305}, "sites": [["Zn", "4e", 0, 0.25, 0.6242], ["Fe", "4c", 0.25, 0.25, 0.25], ["Al", "4a", 0, 0, 0], ["O", "8h", 0, 0.0149, 0.2297], ["O", "8i", 0.2182, 0.25, 0.0064]], "relaxed_in": "r²SCAN+U (U = 2.5 eV on Fe)", "starting_structure": "a guess, made by putting other elements into another crystal's structure, and relaxing or resizing it with learned potentials"}, "values": {"band_gap_eV": 3.08, "gap_type": "direct, or nearly so", "least_direct_gap_eV": 3.08, "numerical_error_eV": 0.19, "band_gap_with_spin_orbit_eV": 3.08, "band_gap_in_r²SCAN_eV": 1.0, "quasiparticle_weight_at_valence_top": 0.68, "quasiparticle_weight_at_conduction_bottom": 0.68}, "ground_state": {"method": "r²SCAN+U", "program": "our DFT code", "energy_above_hull_meV_per_atom": 13, "band_gap_eV": 2.01, "magnetic_order": "antiferromagnetic"}, "notes_on_the_results": {"notes": ["Other k-points, in another valley or along a flat band, lie so near an edge in energy that whether the gap is direct is too close to tell.", "By their charge within the atoms' spheres, the states at the top are 54% O p and 34% Fe d, and those at the bottom 81% Fe d. In these runs r²SCAN's own gap is 1.00 eV. The electrons' permittivity ε∞, in the RPA on r²SCAN's orbitals, is 4.3 on the finest mesh. The quasiparticles' weights Z are 0.68 at the top and 0.68 at the bottom.", "Convergence: meshes of 2, 8 and 12 k-points, with the screening and the empty bands cut off at 100 eV, put the two edge states 3.36 eV apart. Extrapolating the mesh changes that by +0.02 eV, and extrapolating the basis by −0.30 eV. These steps are numerical, and only their sum is G₀W₀'s gap. The basis's effect was found on a coarse mesh, in the chemical cell with parallel spins, with cutoffs of up to 380 eV, and carried to these states by a fit on their orbitals. The gap's numerical error is about ±0.19 eV, mostly from the basis.", "With spin–orbit coupling and the spins along c, the gap is 3.08 eV. The shifts are those of like states in self-consistent r²SCAN+U, at the edges' k-points and others near them in energy. That run has a U of 4 eV, starts from the collinear filling of the d orbitals, and tries no other."]}, "run_times": {"this_property": ["Our DFT code, r²SCAN+U single point with band energies (28 atoms, 150 k-points, bands at 4 k-points, spin-polarised): 20 s on 16 vCPUs (Intel Xeon)."]}}